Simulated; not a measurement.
{"formula": "Li2HgGeF8", "space_group": "C2/m", "property": "band gap", "method": {"name": "HSE06, without phonons or spin–orbit coupling, but for the values that name the coupling", "program": "dft"}, "notes": ["The change that spin–orbit coupling makes to the gap is from HSE06 made self-consistent with it.", "Coordinates of k are in the reciprocal axes of the conventional cell."], "values": {"band_gap_eV": 4.93, "gap_type": "indirect", "valence_top_at": "zone-boundary point k = (0.5, 0.5, −0.5)", "conduction_bottom_at": "Γ", "least_direct_gap_eV": 5.74, "least_direct_gap_at": "Γ", "band_gap_with_spin_orbit_eV": 4.85, "least_direct_gap_with_spin_orbit_eV": 5.56}, "structure": {"cell": {"a": 6.584, "b": 6.354, "c": 6.864, "beta": 94.48}, "sites": [["Li", "4i", 0.4773, 0, 0.7525], ["Hg", "2a", 0, 0, 0], ["Ge", "2c", 0, 0, 0.5], ["F", "4i", 0.2706, 0, 0.5117], ["F", "4i", 0.3135, 0, -0.0017], ["F", "8j", 0.0082, 0.2004, 0.6898]], "relaxed_in": "r²SCAN", "starting_structure": "a calculated one from the Alexandria database"}, "ground_state": {"method": "r²SCAN", "program": "dft", "energy_above_hull_meV_per_atom": 49, "band_gap_eV": 3.58, "band_gap_with_spin_orbit_eV": 3.5, "magnetic_order": "none"}, "notes_on_the_results": {"on_the_method": {"known_error": "In our tests on ten ionic halides to which it gave 4 to 6 eV, HSE06 was 1.1 to 2.6 eV narrower than the measured band gap."}}, "run_times": {"this_property": ["HSE06 single point with band energies, 2 runs (12 atoms, bands at 1 k-point): 8 s (30 k-points) and 19 s (32 k-points) on 16 vCPUs (Intel Xeon).", "HSE06+SOC single point with band energies (12 atoms, 30 k-points, bands at 1 k-point): 69 s on 16 vCPUs (Intel Xeon).", "Together these used 26 vCPU-minutes."]}}